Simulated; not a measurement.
{"series": "β-Hydride elimination from NEtMe in M(NEtMe)3, in the gas", "what_changes": "the central atom, M", "about": "These values are gathered from the members' own records, and the series may have further members that aren't given here. A pair of members is compared in the methods that have both. The methods disagree on it if two put it in opposite orders, each by more than any stated margin, and it's otherwise too close to tell if one is within that margin. Signs are counted likewise. A percentage is null where the mean size is within the margin. Agreement between methods doesn't show that they're right.", "quantities": [{"quantity": "the reaction's enthalpy at 298 K, in kJ/mol", "methods_and_checks": ["Single points, in Gaussian bases, on PBE0-D3(BJ) structures, with shared vibrational and spin–orbit terms. CCSD(T) is in a triple-zeta basis, with MP2's correction to quadruple zeta. A member may never have been made. The check that follows covers only the members that are marked as within it. On 16 measured enthalpies of reductive elimination (of H2, CH4, SiH4 or a halogen, mostly from groups 13 and 14), ωB97M-V is off by a mean of 11 kJ/mol (3.7%), and passes the marks that were set beforehand."], "members": [{"member": "Sc(NEtMe)3", "ωB97M-V": 176.3, "PBE0-D3(BJ)": 186.5, "r²SCAN-D4": 182.5, "ωB97M(2)": 183.2, "CCSD(T)": 189.5}, {"member": "Y(NEtMe)3", "ωB97M-V": 171.4, "PBE0-D3(BJ)": 180.5, "r²SCAN-D4": 178.7, "ωB97M(2)": 174.6, "CCSD(T)": 175.7}, {"member": "La(NEtMe)3", "ωB97M-V": 169.6, "PBE0-D3(BJ)": 177.5, "r²SCAN-D4": 175.2, "ωB97M(2)": 173.1, "CCSD(T)": 172.3}, {"member": "Lu(NEtMe)3", "ωB97M-V": 173.1, "PBE0-D3(BJ)": 183.0, "r²SCAN-D4": 184.6, "ωB97M(2)": 179.1, "CCSD(T)": 177.7}, {"member": "B(NEtMe)3", "ωB97M-V": 139.7, "PBE0-D3(BJ)": 144.6, "r²SCAN-D4": 137.2, "ωB97M(2)": 137.9, "CCSD(T)": 135.8}, {"member": "Al(NEtMe)3", "ωB97M-V": 144.3, "PBE0-D3(BJ)": 149.5, "r²SCAN-D4": 144.4, "ωB97M(2)": 142.2, "CCSD(T)": 143.3}, {"member": "Ga(NEtMe)3", "ωB97M-V": 87.4, "PBE0-D3(BJ)": 93.5, "r²SCAN-D4": 85.3, "ωB97M(2)": 88.7, "CCSD(T)": 89.4}, {"member": "In(NEtMe)3", "ωB97M-V": 67.2, "PBE0-D3(BJ)": 73.2, "r²SCAN-D4": 67.3, "ωB97M(2)": 69.9, "CCSD(T)": 69.8}, {"member": "P(NEtMe)3", "ωB97M-V": 95.2, "PBE0-D3(BJ)": 98.3, "r²SCAN-D4": 90.7, "ωB97M(2)": 94.8, "CCSD(T)": 91.6}, {"member": "Sb(NEtMe)3", "ωB97M-V": 88.9, "PBE0-D3(BJ)": 94.3, "r²SCAN-D4": 88.7, "ωB97M(2)": 91.1, "CCSD(T)": 88.6}, {"member": "Bi(NEtMe)3", "ωB97M-V": 78.0, "PBE0-D3(BJ)": 84.6, "r²SCAN-D4": 80.8, "ωB97M(2)": 84.0, "CCSD(T)": 82.1}], "agreement": {"margin": 4.0, "all methods": {"on_each_member's_sign": {"agree": 11, "disagree": 0}, "on_each_pair's_order": {"agree": 47, "disagree": 0, "too_close_to_tell": 8}}, "PBE0-D3(BJ) against ωB97M-V": {"on_each_member's_sign": {"agree": 11, "disagree": 0}, "on_each_pair's_order": {"agree": 49, "disagree": 0, "too_close_to_tell": 6}, "mean_difference": 6.76, "mean_absolute_difference_as_percent_of_the_mean_size": 5.3, "mean_absolute_difference_in_changes_between_members_as_percent_of_their_mean_size": 5.2}, "r²SCAN-D4 against ωB97M-V": {"on_each_member's_sign": {"agree": 11, "disagree": 0}, "on_each_pair's_order": {"agree": 48, "disagree": 0, "too_close_to_tell": 7}, "mean_difference": 2.21, "mean_absolute_difference_as_percent_of_the_mean_size": 3.1, "mean_absolute_difference_in_changes_between_members_as_percent_of_their_mean_size": 11.4}, "ωB97M(2) against ωB97M-V": {"on_each_member's_sign": {"agree": 11, "disagree": 0}, "on_each_pair's_order": {"agree": 49, "disagree": 0, "too_close_to_tell": 6}, "mean_difference": 2.5, "mean_absolute_difference_as_percent_of_the_mean_size": 2.6, "mean_absolute_difference_in_changes_between_members_as_percent_of_their_mean_size": 7.3}, "CCSD(T) against ωB97M-V": {"on_each_member's_sign": {"agree": 11, "disagree": 0}, "on_each_pair's_order": {"agree": 48, "disagree": 0, "too_close_to_tell": 7}, "mean_difference": 2.25, "mean_absolute_difference_as_percent_of_the_mean_size": 3.0, "mean_absolute_difference_in_changes_between_members_as_percent_of_their_mean_size": 10.4}}}, {"quantity": "the saddle point's enthalpy over the separate reactants at 298 K, in kJ/mol", "methods_and_checks": ["Single points, in Gaussian bases, on PBE0-D3(BJ) structures, with shared vibrational and spin–orbit terms. CCSD(T) is in a triple-zeta basis, with MP2's correction to quadruple zeta. A member may never have been made. The check that follows covers only the members that are marked as within it. A check on 9 measured activation energies (of β-hydride elimination from alkyls of B, Al and Ga, and of the decay of SiH4, Si2H6 and GeH4) missed its marks, as only 5 gave a saddle in PBE0. With ωB97M-V added for such saddles, 9 of the same cases give one, and ωB97M-V is off by a mean of 10 kJ/mol (6.3%), and most on Si2H6, whose saddle lies under its products. Its changes between like molecules are 83% off, and too few are clear for a verdict."], "members": [{"member": "Sc(NEtMe)3", "note": "In enthalpy the saddle lies below the separate products, so parting those takes more than this barrier.", "ωB97M-V": 86.7, "PBE0-D3(BJ)": 92.5, "r²SCAN-D4": 83.4, "ωB97M(2)": 91.0, "CCSD(T)": 91.0}, {"member": "Y(NEtMe)3", "note": "In enthalpy the saddle lies below the separate products, so parting those takes more than this barrier.", "ωB97M-V": 83.0, "PBE0-D3(BJ)": 89.2, "r²SCAN-D4": 80.6, "ωB97M(2)": 86.8, "CCSD(T)": 85.5}, {"member": "La(NEtMe)3", "note": "In enthalpy the saddle lies below the separate products, so parting those takes more than this barrier.", "ωB97M-V": 85.7, "PBE0-D3(BJ)": 95.4, "r²SCAN-D4": 89.5, "ωB97M(2)": 88.8, "CCSD(T)": 87.7}, {"member": "Lu(NEtMe)3", "note": "In enthalpy the saddle lies below the separate products, so parting those takes more than this barrier.", "ωB97M-V": 80.3, "PBE0-D3(BJ)": 85.4, "r²SCAN-D4": 75.9, "ωB97M(2)": 83.7, "CCSD(T)": 84.3}, {"member": "B(NEtMe)3", "ωB97M-V": 283.4, "PBE0-D3(BJ)": 277.3, "r²SCAN-D4": 268.3, "ωB97M(2)": 287.2, "CCSD(T)": 287.0}, {"member": "Al(NEtMe)3", "ωB97M-V": 153.5, "PBE0-D3(BJ)": 146.5, "r²SCAN-D4": 136.3, "ωB97M(2)": 160.2, "CCSD(T)": 162.8}, {"member": "Ga(NEtMe)3", "ωB97M-V": 159.1, "PBE0-D3(BJ)": 156.3, "r²SCAN-D4": 142.6, "ωB97M(2)": 162.9, "CCSD(T)": 163.5}, {"member": "In(NEtMe)3", "ωB97M-V": 137.7, "PBE0-D3(BJ)": 134.5, "r²SCAN-D4": 120.5, "ωB97M(2)": 139.7, "CCSD(T)": 138.8}, {"member": "P(NEtMe)3", "ωB97M-V": 275.8, "PBE0-D3(BJ)": 253.1, "r²SCAN-D4": 241.8, "ωB97M(2)": 274.3, "CCSD(T)": 268.9}, {"member": "Sb(NEtMe)3", "ωB97M-V": 245.1, "PBE0-D3(BJ)": 235.1, "r²SCAN-D4": 217.2, "ωB97M(2)": 246.5, "CCSD(T)": 242.4}, {"member": "Bi(NEtMe)3", "ωB97M-V": 195.2, "PBE0-D3(BJ)": 179.5, "r²SCAN-D4": 166.2, "ωB97M(2)": 193.9, "CCSD(T)": 192.9}], "agreement": {"margin": 4.0, "all methods": {"on_each_member's_sign": {"agree": 11, "disagree": 0}, "on_each_pair's_order": {"agree": 49, "disagree": 0, "too_close_to_tell": 6}}, "PBE0-D3(BJ) against ωB97M-V": {"on_each_member's_sign": {"agree": 11, "disagree": 0}, "on_each_pair's_order": {"agree": 51, "disagree": 0, "too_close_to_tell": 4}, "mean_difference": -3.7, "mean_absolute_difference_as_percent_of_the_mean_size": 5.3, "mean_absolute_difference_in_changes_between_members_as_percent_of_their_mean_size": 13.0}, "r²SCAN-D4 against ωB97M-V": {"on_each_member's_sign": {"agree": 11, "disagree": 0}, "on_each_pair's_order": {"agree": 51, "disagree": 0, "too_close_to_tell": 4}, "mean_difference": -14.8, "mean_absolute_difference_as_percent_of_the_mean_size": 9.6, "mean_absolute_difference_in_changes_between_members_as_percent_of_their_mean_size": 15.9}, "ωB97M(2) against ωB97M-V": {"on_each_member's_sign": {"agree": 11, "disagree": 0}, "on_each_pair's_order": {"agree": 50, "disagree": 0, "too_close_to_tell": 5}, "mean_difference": 2.68, "mean_absolute_difference_as_percent_of_the_mean_size": 2.0, "mean_absolute_difference_in_changes_between_members_as_percent_of_their_mean_size": 3.0}, "CCSD(T) against ωB97M-V": {"on_each_member's_sign": {"agree": 11, "disagree": 0}, "on_each_pair's_order": {"agree": 49, "disagree": 0, "too_close_to_tell": 6}, "mean_difference": 1.75, "mean_absolute_difference_as_percent_of_the_mean_size": 2.4, "mean_absolute_difference_in_changes_between_members_as_percent_of_their_mean_size": 5.5}}}]}